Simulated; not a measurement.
{"formula": "MgAu2", "space_group": "I4/mmm", "property": "relaxed structure and formation energy", "method": {"name": "r²SCAN", "program": "dft", "known_error": "On alloys and other crystals with few anions or none in our tests, it missed measured formation enthalpies by 0.05 eV per atom and volumes by 1.5% on average. Its competing phases and elements may have used any of our builds. Put on one zero, their energies agreed within 0.13 meV per atom in nine of ten, but about one magnetic run in fifty ended in another state."}, "notes": ["A learned potential took the relaxation's first steps, and DFT finished it. No distortion of lower symmetry was looked for, except any that an order of spins or orbitals brings, so the crystal may be unstable against one.", "The values with spin–orbit coupling rest on a further run, with no atom moved. All the others leave it out.", "The hull is built from a list of measured and predicted phases of these elements, in the same method. Most of those were relaxed by a learned potential and then loosely by DFT, which in a few left the potential's cell as it was.", "In our tests the cohesive energies of 22 transition metals missed by 0.4 eV per atom on average, and a compound carries its elements' errors in proportion.", "The states at the Fermi level are averaged over about 0.1 eV.", "The formation energy is relative to hcp Mg and fcc Au."], "values": {"formation_energy_eV_per_atom": -0.47, "energy_above_hull_meV_per_atom": 8, "cohesive_energy_eV_per_atom": 3.32, "band_gap_eV": 0.0, "states_at_fermi_level_per_eV_per_atom": 0.29, "unenhanced_sommerfeld_coefficient_mJ_per_K2_per_mol_of_atoms": 0.68, "density_g_per_cm3": 13.17, "volume_Å3_per_atom": 17.58, "magnetic_order": "none", "formation_energy_with_spin_orbit_eV_per_atom": -0.469, "band_gap_with_spin_orbit_eV": 0.0, "states_at_fermi_level_with_spin_orbit_per_eV_per_atom": 0.3, "dimensions_of_bonding": 3, "is_polar": false, "nearest_neighbours_Å": {"Mg–Au": 2.82}, "neighbours": {"Mg": "10 Au (8 at 2.82 and 2 at 3.01 Å)", "Au": "5 Mg (4 at 2.82 and 1 at 3.01 Å) and 5 Au (1 at 2.85 and 4 at 2.91 Å)"}, "shortest_distances_of_other_pairs_Å": {"Mg–Mg": 3.45}, "lowest_mixture_of_other_formulas": [{"formula": "Mg2Au3", "space_group": "I4/mmm", "share_of_atoms": 0.556, "formation_energy_eV_per_atom": -0.533, "structure_is_from": "Alexandria"}, {"formula": "MgAu3", "space_group": "Cmcm", "share_of_atoms": 0.444, "formation_energy_eV_per_atom": -0.408, "structure_is_from": "the Materials Project"}], "energy_above_that_mixture_meV_per_atom": 8}, "structure": {"cell": {"a": 3.448, "c": 8.871}, "sites": [["Mg", "2a", 0, 0, 0], ["Au", "4e", 0, 0, 0.3393]], "relaxed_in": "r²SCAN", "before_relaxation": {"source": "a calculated one from the Alexandria database", "space_group": "I4/mmm", "cell": {"a": 3.502, "c": 8.874}, "sites": [["Mg", "2a", 0, 0, 0], ["Au", "4e", 0, 0, 0.3391]]}}, "notes_on_the_results": {"notes": ["Another structure of this formula, one from the Materials Project in space group Cmcm, lies 3 meV per atom below the crystal, which counts as a tie, and has nearly the same volume.", "The relaxed crystal is itself among the listed phases, one built by analogy with a form of Au₂Be.", "No lower state came from starting with parallel spins."]}, "run_times": {"relaxation_and_ground_state": ["The learned potential PET-MAD, first guess at the structure, which DFT may not use (3 atoms): 8 s on 4 vCPUs (AMD EPYC).", "r²SCAN single point, 4 runs (3 atoms): from 5 s (576 k-points, light settings) to 7 s (576 k-points, spin-polarised, light settings) on 4 vCPUs (Intel Xeon), summing to 26 s.", "r²SCAN relaxation (3 atoms, 864 k-points, 7 steps): 10 s on 4 vCPUs (Intel Xeon).", "r²SCAN relaxation (3 atoms, 4,000 k-points, 7 steps): 15 s on 16 vCPUs (Intel Xeon).", "r²SCAN single point with band energies (3 atoms, 864 k-points, bands at 348 k-points): 12 s on 4 vCPUs (Intel Xeon).", "r²SCAN single point with density of states (3 atoms, 3,087 k-points): 17 s on 4 vCPUs (Intel Xeon).", "r²SCAN+SOC single point with density of states (3 atoms, 3,087 k-points): 16 s on 16 vCPUs (Intel Xeon).", "Together these used 13 vCPU-minutes."]}}